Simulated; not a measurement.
{"formula": "CsCuHfS3", "space_group": "Cmcm", "property": "Bader charges", "method": {"name": "r²SCAN, with Bader's analysis of the density", "program": "our DFT code", "known_error": "In our tests on over 100 crystals, our DFT code's and VASP's mean charges of an element differed by 0.01 e in the median, and by about 0.3 e at most, in perchlorates, where our DFT code's match a calculation with all the electrons."}, "notes": ["A Bader charge is not an oxidation state: in a salt it's usually smaller, and in an alloy it also counts how the atoms share the space.", "Our own script averages the atoms' charges, and gives any maximum of the density on a bond between two like atoms of a non-metal or metalloid to those atoms.", "The values leave out spin–orbit coupling.", "The remaining notes are on the crystal's structure and ground state.", "r²SCAN puts Cu's and Ag's filled d levels too high, so such a compound's gap is typically 0.6 to 1.1 eV too narrow, and can close."], "values": {"mean_charges_e": {"Cs": 0.82, "Cu": 0.46, "Hf": 2.24, "S": -1.17}, "mean_basin_volumes_Å3": {"Cs": 34.9, "Cu": 12.6, "Hf": 12.3, "S": 27.7}}, "structure": {"cell": {"a": 3.758, "b": 15.514, "c": 9.802}, "sites": [["Cs", "4c", 0, 0.2577, 0.25], ["Cu", "4c", 0, 0.535, 0.25], ["Hf", "4a", 0, 0, 0], ["S", "4c", 0, 0.9466, 0.25], ["S", "8f", 0, 0.3907, 0.5496]], "relaxed_in": "r²SCAN", "starting_structure": "a calculated one, made by putting other elements into a structure from the Materials Project or the Crystallography Open Database and relaxing it with the learned potential PET-OMat"}, "ground_state": {"method": "r²SCAN", "program": "our DFT code", "energy_above_hull_meV_per_atom": 0, "magnetic_order": "none"}, "run_times": {"this_property": ["Our DFT code, r²SCAN single point with Bader charges (12 atoms, 144 k-points): 46 s on 4 vCPUs (Intel Xeon)."]}}